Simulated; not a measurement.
{"formula": "GdAg2", "space_group": "I4/mmm", "property": "relaxed structure and ground state", "method": {"name": "rVV10", "program": "VASP 6.6.1", "in_general": "The crystal is relaxed with density functional theory in VASP, a plane-wave PAW code, using rVV10, a nonlocal van der Waals functional, with spin. DFT starts from a learned potential's guess (PET-MAD or PET-OMat) where that lies near the starting structure, and from the starting structure too where the guess goes far. A few collinear magnetic orders are tried wherever a moment survives, and the relaxation keeps the starting symmetry unless such an order lowers it. All this is at 0 K, for perfectly ordered crystals, without zero-point energy, spin–orbit coupling or a Hubbard U. VASP gives the energies, forces and stresses, and our own optimiser moves the atoms and the cell, with the stress corrected for the finite cutoff."}, "structure": {"cell": {"a": 3.794, "c": 9.425}, "sites": [["Gd", "2a", 0, 0, 0], ["Ag", "4e", 0, 0, 0.329]], "relaxed_in": "rVV10", "starting_structure": "a measured one from the Crystallography Open Database", "before_relaxation": {"space_group": "I4/mmm", "cell": {"a": 3.743, "c": 9.352}, "sites": [["Gd", "2a", 0, 0, 0], ["Ag", "4e", 0, 0, 0.327]]}}, "values": {"volume_Å3_per_atom": 22.61, "density_g_per_cm3": 9.13, "formation_energy_eV_per_atom": -0.31, "band_gap_eV": 0.0, "magnetic_order": "antiferromagnetic", "net_spin_moment_μB_per_formula_unit": 0.0, "largest_atomic_spin_moment_μB": 6.98}, "measured": ["Measured at an unlisted temperature: a = 3.743 Å and c = 9.352 Å (Gignoux et al., Journal of Magnetism and Magnetic Materials, 1991; COD 1509804). The relaxed volume is 3.5% larger. In the measured cell, the relaxed fractional coordinates put every atom within 0.02 Å of its measured place."], "notes_on_the_results": {"notes": ["Relaxed GdAg₂: space group I4/mmm, 3 atoms in the primitive cell, 22.61 Å³ per atom, 9.13 g/cm³", "Neighbours: Gd has 10 Ag (2 at 3.10 and 8 at 3.13 Å) and 4 Gd at 3.79 Å. Ag has 5 Ag (4 at 3.07 and 1 at 3.22 Å) and 5 Gd (1 at 3.10 and 4 at 3.13 Å).", "Formation energy: −0.310 eV per atom, from hcp Gd (space group P6_3/mmc, antiferromagnetic in rVV10, unlike the real metal) and fcc Ag (space group Fm-3m).", "Magnetism: antiferromagnetic, with no net moment. Spins are opposed in all of the Gd–Gd pairs at 3.79 Å and in none at 5.37 Å. The spins form alternating (110) layers, 2.7 Å apart. The moments within atomic spheres, whose radii are about 0.4 of each atom's shortest bond and so grow with it, are Gd ±6.98 μB.", "This is the lowest state found from four collinear starts. On the structure relaxed from parallel spins, rougher runs with fewer k-points give the states these energies in meV per Gd, by the share of Gd–Gd pairs that are opposed: this order (all at 3.79 Å and half at 5.42 Å), −6.0; half at 3.79 Å and half at 5.42 Å, −4.4; parallel, 0; none at 3.79 Å and all at 5.42 Å, +1.4. With the full k-points, and relaxed only where that promised a gain, this state lies 7.3 meV per Gd below parallel spins. This order promised next to none, so its structure is the one to which the parallel start relaxed.", "Band gap (rVV10): none, so it is a metal. The density of states at the Fermi level, averaged over about 0.1 eV, is 0.58 per eV per atom."]}, "run_times": {"this_calculation": ["VASP, rVV10 single point, 8 runs (spin-polarised): from 29 s (3 atoms, 75 k-points, light settings) to 10 min (6 atoms, 800 k-points) on 16 vCPUs, summing to 19 min.", "The learned potential PET-OMat, finite-difference Hessian to precondition DFT's relaxation, 2 runs (3 atoms): 7 to 9 s each on 4 vCPUs (Intel Xeon).", "VASP, rVV10 relaxation, 2 runs (3 atoms, spin-polarised): 5.5 min (288 k-points, 4 steps) and 5.9 min (1,600 k-points, 3 steps) on 16 vCPUs.", "VASP, rVV10 single point with band energies (6 atoms, 800 k-points, bands at 166 k-points, spin-polarised): 15 min on 16 vCPUs (AMD EPYC).", "Together these used 12 vCPU-hours."]}}